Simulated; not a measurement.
{"series": "infrared bands: dissociative adsorption, as the site's atoms change (reaction: SiHCl₃(g) → SiCl₃* + H*; crystal: Si; face: (001)-2×1; cover of the other sites: none; site: the two atoms of one dimer)", "what_changes": "the site's atoms", "about": "These values are gathered from the members' own records, and the series may have further members that aren't given here. A pair of members is compared in the methods that have both. The methods disagree on it if two put it in opposite orders, each by more than any stated margin, and it's otherwise too close to tell if one is within that margin. Signs are counted likewise. A percentage is null where the mean size is within the margin. Agreement between methods doesn't show that they're right.", "quantities": [{"quantity": "the harmonic wavenumber of the mean A–H stretch of AH, after the step, in cm⁻¹", "methods_and_checks": ["Plane-wave PAW DFT on slabs in VASP 6.6.1, with each method's force constants at its own minimum, for the atoms around the named group alone. In the quantity's name, M stands for an added group's central atom, A for one of the face's own atoms other than C, N, O or a chalcogen, and Hal for a halogen. A mean is over r²SCAN+rVV10's modes of that motion, by our code's assignment, whatever their phase or intensity, so neither it nor a highest mode need be where a member's band peaks. The other methods' modes are matched to those. Anharmonicity, which these values lack, lowers a stretch of H by about 4%, or more if it's hydrogen-bonded. Against 31 measured bands of groups on semiconductors, r²SCAN+rVV10's wavenumbers (with anharmonicity for stretches of H, and otherwise harmonic) are a median 0.6% off, or 12 cm⁻¹, with 12 too high. 30 are within 6%, and the worst is 7% off. Of 23 differences of 20 cm⁻¹ or more between like bands, 23 have the right sign, and their median error is 30%. That passed our marks, which were a median of 2.5%, nine in ten within 6%, four signs in five, and differences to 50%."], "members": [{"member": "at the two atoms of one dimer (bare Ge and bare Ge)", "note": "Here it's the mean Ge–H stretch of GeH on Ge and two Si.", "r²SCAN+rVV10": 2078.0, "rev-vdW-DF2": 1981.0, "PBEsol": 2011.0}, {"member": "at the two atoms of one dimer (bare Si and bare Ge)", "note": "Here it's the mean Si–H stretch of SiH on Ge and two Si.", "r²SCAN+rVV10": 2170.0, "rev-vdW-DF2": 2089.0, "PBEsol": 2098.0}, {"member": "at the two atoms of one dimer (bare Si and bare Si)", "note": "Here it's the mean Si–H stretch of SiH on three Si.", "r²SCAN+rVV10": 2168.0, "rev-vdW-DF2": 2087.0, "PBEsol": 2097.0}], "agreement": {"margin": 10.0, "all methods": {"on_each_member's_sign": {"agree": 3, "disagree": 0}, "on_each_pair's_order": {"agree": 2, "disagree": 0, "too_close_to_tell": 1}}, "rev-vdW-DF2 against r²SCAN+rVV10": {"on_each_member's_sign": {"agree": 3, "disagree": 0}, "on_each_pair's_order": {"agree": 2, "disagree": 0, "too_close_to_tell": 1}, "mean_difference": -86.3, "mean_absolute_difference_as_percent_of_the_mean_size": 4.0, "mean_absolute_difference_in_changes_between_members_as_percent_of_their_mean_size": 17.4}, "PBEsol against r²SCAN+rVV10": {"on_each_member's_sign": {"agree": 3, "disagree": 0}, "on_each_pair's_order": {"agree": 2, "disagree": 0, "too_close_to_tell": 1}, "mean_difference": -70.0, "mean_absolute_difference_as_percent_of_the_mean_size": 3.3, "mean_absolute_difference_in_changes_between_members_as_percent_of_their_mean_size": 5.4}}}, {"quantity": "the harmonic wavenumber of the highest heavy-atom stretch of Hal on M, after the step, in cm⁻¹", "methods_and_checks": ["Plane-wave PAW DFT on slabs in VASP 6.6.1, with each method's force constants at its own minimum, for the atoms around the named group alone. In the quantity's name, M stands for an added group's central atom, A for one of the face's own atoms other than C, N, O or a chalcogen, and Hal for a halogen. A mean is over r²SCAN+rVV10's modes of that motion, by our code's assignment, whatever their phase or intensity, so neither it nor a highest mode need be where a member's band peaks. The other methods' modes are matched to those. Anharmonicity, which these values lack, lowers a stretch of H by about 4%, or more if it's hydrogen-bonded. Against 31 measured bands of groups on semiconductors, r²SCAN+rVV10's wavenumbers (with anharmonicity for stretches of H, and otherwise harmonic) are a median 0.6% off, or 12 cm⁻¹, with 12 too high. 30 are within 6%, and the worst is 7% off. Of 23 differences of 20 cm⁻¹ or more between like bands, 23 have the right sign, and their median error is 30%. That passed our marks, which were a median of 2.5%, nine in ten within 6%, four signs in five, and differences to 50%."], "members": [{"member": "at the two atoms of one dimer (bare Ge and bare Ge)", "note": "Here it's the highest heavy-atom stretch of Cl on Si.", "r²SCAN+rVV10": 579.0, "rev-vdW-DF2": 553.0, "PBEsol": 569.0}, {"member": "at the two atoms of one dimer (bare Si and bare Ge)", "note": "Here it's the highest heavy-atom stretch of Cl on Si.", "r²SCAN+rVV10": 582.0, "rev-vdW-DF2": 555.0, "PBEsol": 570.0}, {"member": "at the two atoms of one dimer (bare Si and bare Si)", "note": "Here it's the highest heavy-atom stretch of Cl on Si.", "r²SCAN+rVV10": 580.0, "rev-vdW-DF2": 556.0, "PBEsol": 569.0}], "agreement": {"margin": 10.0, "all methods": {"on_each_member's_sign": {"agree": 3, "disagree": 0}, "on_each_pair's_order": {"agree": 0, "disagree": 0, "too_close_to_tell": 3}}, "rev-vdW-DF2 against r²SCAN+rVV10": {"on_each_member's_sign": {"agree": 3, "disagree": 0}, "on_each_pair's_order": {"agree": 0, "disagree": 0, "too_close_to_tell": 3}, "mean_difference": -25.7, "mean_absolute_difference_as_percent_of_the_mean_size": 4.4, "mean_absolute_difference_in_changes_between_members_as_percent_of_their_mean_size": null}, "PBEsol against r²SCAN+rVV10": {"on_each_member's_sign": {"agree": 3, "disagree": 0}, "on_each_pair's_order": {"agree": 0, "disagree": 0, "too_close_to_tell": 3}, "mean_difference": -11.0, "mean_absolute_difference_as_percent_of_the_mean_size": 1.9, "mean_absolute_difference_in_changes_between_members_as_percent_of_their_mean_size": null}}}]}